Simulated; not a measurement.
{"formula": "C12H10Br2CdN4S4", "space_group": "P2_12_12", "property": "Bader charges", "method": {"name": "r²SCAN+rVV10, with Bader's analysis of the density", "program": "our DFT code", "known_error": "In our tests on over 100 crystals, our DFT code's and VASP's mean charges of an element differed by 0.01 e in the median, and by about 0.3 e at most, in perchlorates, where our DFT code's match a calculation with all the electrons."}, "notes": ["Sites are numbered by element in the order of the structure's list, and are given only where an element's atoms differ by 0.05 e or more.", "A Bader charge is not an oxidation state: in a salt it's usually smaller, and in an alloy it also counts how the atoms share the space.", "Our own script averages the atoms' charges, and gives any maximum of the density on a bond between two like atoms of a non-metal or metalloid to those atoms.", "The remaining notes are on the crystal's structure and ground state.", "In a crystal of molecules, the gap in r²SCAN+rVV10 was typically 35 to 45% narrower than by G₀W₀ in our tests."], "values": {"mean_charges_e": {"Cd": 1.0, "C": 0.24, "N": -1.37, "H": 0.23, "S": 0.15, "Br": -0.63}, "charges_of_unlike_sites_e": {"C1": -0.19, "C2": 0.5, "C3": 0.03, "C4": 0.05, "C5": 0.49, "C6": 0.55, "H1": 0.53, "H2": 0.16, "H3": 0.13, "H4": 0.16, "H5": 0.17}, "mean_basin_volumes_Å3": {"Cd": 20.0, "C": 10.4, "N": 16.7, "H": 4.8, "S": 26.1, "Br": 39.6}}, "structure": {"cell": {"a": 10.907, "b": 16.499, "c": 4.932}, "sites": [["Cd", "2a", 0, 0, 0.2405], ["C", "4c", 0.0122, 0.3837, 0.2936], ["C", "4c", 0.0526, 0.2555, 0.5], ["C", "4c", 0.0829, 0.313, 0.3103], ["C", "4c", 0.0902, 0.6072, 0.4602], ["C", "4c", 0.1159, 0.6672, 0.6456], ["C", "4c", 0.1766, 0.8508, 0.2633], ["N", "4c", 0.0437, 0.7327, 0.6647], ["N", "4c", 0.182, 0.7981, 0.1044], ["H", "4c", 0.0675, 0.7751, 0.8092], ["H", "4c", 0.1025, 0.1994, 0.528], ["H", "4c", 0.1492, 0.5544, 0.4496], ["H", "4c", 0.161, 0.3031, 0.1779], ["H", "4c", 0.1921, 0.6639, 0.7867], ["S", "4c", 0.0652, 0.4559, 0.0585], ["S", "4c", 0.1677, 0.9224, 0.4954], ["Br", "4c", 0.1285, 0.0989, 0.945]], "relaxed_in": "r²SCAN+rVV10", "starting_structure": "a measured one from the Crystallography Open Database"}, "ground_state": {"method": "r²SCAN+rVV10", "program": "our DFT code", "energy_above_hull_meV_per_atom": 238, "magnetic_order": "none"}, "run_times": {"this_property": ["Our DFT code, r²SCAN+rVV10 single point with Bader charges (66 atoms, 48 k-points): 55 s on 16 vCPUs (Intel Xeon)."]}}